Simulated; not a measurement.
{"formula": "ScTi5C6", "space_group": "C2/m", "property": "Bader charges", "method": {"name": "r²SCAN, with Bader's analysis of the density", "program": "our DFT code", "known_error": "In our tests on over 100 crystals, our DFT code's and VASP's mean charges of an element differed by 0.01 e in the median, and by about 0.3 e at most, in perchlorates, where our DFT code's match a calculation with all the electrons."}, "notes": ["A Bader charge is not an oxidation state: in a salt it's usually smaller, and in an alloy it also counts how the atoms share the space.", "Our own script averages the atoms' charges, and gives any maximum of the density on a bond between two like atoms of a non-metal or metalloid to those atoms.", "Electrons between the atoms, as in an electride, count as an atom's unless the density has a maximum there."], "structure": {"cell": {"a": 5.364, "b": 9.293, "c": 5.364, "beta": 109.52}, "sites": [["Sc", "2a", 0, 0, 0], ["Ti", "2d", 0, 0.5, 0.5], ["Ti", "4g", 0, 0.333, 0], ["Ti", "4h", 0, 0.1665, 0.5], ["C", "4i", 0.2572, 0, 0.7444], ["C", "8j", 0.2436, 0.3287, 0.7447]], "relaxed_in": "r²SCAN", "starting_structure": "a calculated one from the Alexandria database"}, "values": {"mean_charges_e": {"Sc": 1.69, "Ti": 1.79, "C": -1.77}, "mean_basin_volumes_Å3": {"Sc": 8.4, "Ti": 7.9, "C": 13.0}}, "ground_state": {"method": "r²SCAN", "program": "our DFT code", "energy_above_hull_meV_per_atom": 53, "magnetic_order": "none"}, "run_times": {"this_property": ["Our DFT code, r²SCAN single point with Bader charges (12 atoms, 9×9×9 k-mesh): 15 s on 16 vCPUs (AMD EPYC)."]}}